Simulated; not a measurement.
{"formula": "LaNi2GaSb", "space_group": "P4/nmm", "property": "electric field gradients and quadrupole couplings", "method": {"name": "r²SCAN", "program": "our DFT code", "known_error": "In our tests on 74 crystals, 83 quadrupole couplings of various elements lay typically 10% from the measured ones, and within 25% four times in five, though small ones can be far off."}, "notes": ["The gradients are for atoms at rest. Vzz is the tensor's principal value of largest size. A coupling is the size of eQVzz/h, for the isotope's tabulated quadrupole moment Q (Stone, IAEA, INDC(NDS)-0833, 2021). A site's number counts its element's sites in the structure's order.", "Spin–orbit coupling is left out, which can move the gradients at and beside Sb. In our tests it moved some heavy elements' by next to nothing, and Bi's in Bi₂Se₃ by over half."], "caution": "Some of these results are doubtful; see the notes after them.", "structure": {"origin_choice": 2, "cell": {"a": 4.334, "c": 9.961}, "sites": [["La", "2c", 0.25, 0.25, 0.2538], ["Ni", "2a", 0.75, 0.25, 0], ["Ni", "2c", 0.25, 0.25, 0.6128], ["Ga", "2b", 0.75, 0.25, 0.5], ["Sb", "2c", 0.25, 0.25, 0.8654]], "relaxed_in": "r²SCAN", "starting_structure": "a calculated one from the Open Quantum Materials Database"}, "values": {"sites": {"La": {"Vzz_1e21_V_per_m2": 1.2, "asymmetry": 0.0, "isotope": "139La", "quadrupole_coupling_size_MHz": 5.98, "highest_NQR_line_MHz": 1.28}, "Ni1": {"Vzz_1e21_V_per_m2": 0.72, "asymmetry": 0.0, "isotope": "61Ni", "quadrupole_coupling_size_MHz": 2.82, "highest_NQR_line_MHz": 1.41}, "Ni2": {"Vzz_1e21_V_per_m2": -0.44, "asymmetry": 0.0, "isotope": "61Ni", "quadrupole_coupling_size_MHz": 1.72, "highest_NQR_line_MHz": 0.861}, "Ga": {"Vzz_1e21_V_per_m2": -1.04, "asymmetry": 0.0, "isotope": "69Ga", "quadrupole_coupling_size_MHz": 4.31, "highest_NQR_line_MHz": 2.16}, "Sb": {"Vzz_1e21_V_per_m2": 5.14, "asymmetry": 0.0, "Vzz_axis": "along c (towards a neighbouring Ni)", "isotope": "121Sb", "quadrupole_coupling_size_MHz": 67.5, "highest_NQR_line_MHz": 20.3}}}, "ground_state": {"method": "r²SCAN", "program": "our DFT code", "energy_above_hull_meV_per_atom": 100, "magnetic_order": "none"}, "notes_on_the_results": {"notes": ["By Löwdin's projections, Sb's p orbital along the axis of Vzz holds 1.21 electrons, and the two across it 1.26 each on average. These counts move charge from anions to cations, so they compare only between sites with like neighbours, and to about 0.03 electron. In our tests an imbalance of under 0.2 electron followed the gradient poorly.", "The gradient at Ni1 and Ni2 is less sure than the known error says. In our repeats of gradients over 0.3 × 10²¹ V/m² that passed our other checks, our DFT code's and VASP's sizes differed by over a quarter at 17 of 48 sites of Ni and 12 of 44 of Ir, against 4% of all others.", "At La, Ni1, Ni2 and Ga, a coarser mesh of k-points may change the gradient by up to a quarter, or by 0.04 × 10²¹ V/m² where it is small."]}, "run_times": {"this_property": ["Our DFT code, r²SCAN single point with electric field gradients (10 atoms, 2,250 k-points): 16 s on 16 vCPUs (AMD EPYC).", "Our DFT code, r²SCAN single point with electric field gradients (10 atoms, 968 k-points): 81 s on 4 vCPUs (Intel Xeon).", "Our DFT code, r²SCAN single point (10 atoms, 486 k-points): 73 s on 4 vCPUs (Intel Xeon).", "Together these used 15 vCPU-minutes."]}}